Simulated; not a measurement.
{"formula": "C12H10N2O4SZn", "space_group": "C2/c", "property": "Bader charges", "method": {"name": "r²SCAN+rVV10, with Bader's analysis of the density", "program": "our DFT code", "known_error": "In our tests on over 100 crystals, our DFT code's and VASP's mean charges of an element differed by 0.01 e in the median, and by about 0.3 e at most, in perchlorates, where our DFT code's match a calculation with all the electrons."}, "notes": ["Sites are numbered by element in the order of the structure's list, and are given only where an element's atoms differ by 0.05 e or more.", "A Bader charge is not an oxidation state: in a salt it's usually smaller, and in an alloy it also counts how the atoms share the space.", "Our own script averages the atoms' charges, and gives any maximum of the density on a bond between two like atoms of a non-metal or metalloid to those atoms.", "The remaining notes are on the crystal's structure and ground state.", "The gap in r²SCAN+rVV10 is typically 20 to 30% too narrow, by our tests."], "values": {"mean_charges_e": {"N": -1.36, "H": 0.11, "Zn": 1.33, "C": 0.16, "O": -1.41, "S": 4.05}, "charges_of_unlike_sites_e": {"H1": 0.15, "H2": 0.09, "H3": 0.09, "H4": 0.12, "H5": 0.1, "C1": 0.0, "C2": -0.02, "C3": -0.02, "C4": -0.05, "C5": 0.52, "C6": 0.51}, "mean_basin_volumes_Å3": {"N": 13.6, "H": 5.9, "Zn": 11.1, "C": 10.5, "O": 17.5, "S": 3.6}}, "structure": {"cell": {"a": 4.86, "b": 15.242, "c": 16.127, "beta": 95.12}, "sites": [["N", "8f", 0.1329, 0.1046, 0.1571], ["H", "8f", -0.0008, 0.2122, 0.8627], ["H", "8f", 0.0831, 0.0006, 0.0754], ["H", "8f", 0.1285, 0.433, 0.0291], ["H", "8f", 0.1729, 0.3197, 0.4325], ["H", "8f", 0.2025, 0.2162, 0.2299], ["Zn", "4e", 0, 0.0336, 0.25], ["C", "8f", 0.0257, 0.3188, 0.9532], ["C", "8f", 0.0858, 0.2757, 0.8802], ["C", "8f", 0.1593, 0.3989, 0.9716], ["C", "8f", 0.167, 0.2848, 0.4911], ["C", "8f", 0.177, 0.0648, 0.0851], ["C", "8f", 0.2543, 0.3159, 0.8275], ["O", "8f", 0.183, 0.3662, 0.3074], ["O", "8f", 0.1712, 0.4767, 0.1988], ["S", "4e", 0, 0.4179, 0.25]], "relaxed_in": "r²SCAN+rVV10", "starting_structure": "a measured one from the Crystallography Open Database"}, "ground_state": {"method": "r²SCAN+rVV10", "program": "our DFT code", "energy_above_hull_meV_per_atom": 241, "magnetic_order": "none"}, "run_times": {"this_property": ["Our DFT code, r²SCAN+rVV10 single point with Bader charges (60 atoms, 80 k-points): 54 s on 16 vCPUs (AMD EPYC)."]}}